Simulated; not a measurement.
{"title": "A matched pair for the selective deposition of TaN: Ta(NMe₂)₅, with AcOH as the inhibitor, on W(110) and on SiOCH", "precursor": "Ta(NMe₂)₅ [pentakis(dimethylamido)tantalum]", "inhibitor": "AcOH [acetic acid]", "co-reactant": "NH₃ [ammonia]", "series": ["Selective deposition: Ta(NMe₂)₅ [pentakis(dimethylamido)tantalum], after each inhibitor, on two surfaces. The first is bare W(110), and the second is methylated amorphous SiO₂ (a model of SiOCH), with 2.8 Si–CH₃ and 1.4 OH per nm²"], "method": "Plane-wave PAW DFT, on periodic slabs. Learned potentials quenched any glass and proposed the poses and paths, and r²SCAN+rVV10 refined the lowest, so it gives the structures, bond lengths and charges. The other functionals' energies are single points on those structures, with hybrids only where the slab has a gap. A lower pose or path may exist, and only a few sorts of first reaction were searched. On a layer those were up to three sorts at what is left of the surface, and one attack on the inhibitor.", "known_errors": "Such calculations failed our test of whether they predict a measured selectivity. A kinetic rule, which we fixed beforehand, turned their energies into a call of growth on one surface, on the other, or with no selectivity. It was right for 22 of 50 published cases (44%), where always saying “no selectivity” is right for 25. Of the 25 selective cases it got 6 and had 3 backwards, and it called 9 of the other 25 selective. Where all the functionals agreed it was right for 19 of 38. On 24 further cases it got 11, as does that same guess. This tests the slabs, the energies and that rule together, and says nothing of any one energy's accuracy. The simpler comparisons of rates that are given here weren't tested themselves, and neither they nor the methods' agreement should be read as a forecast of whether or where a film grows. Each surface is one small, ideal patch, which is taken to stay as it is. A rate is that of the most reactive site that was found, however scarce, so a face with few such sites can seem as reactive as one with many. Steps, grain boundaries, dirt, later reactions, the precursor's decomposition in the gas and the growth of nuclei are left out, so a ratio of first steps' rates isn't a film's selectivity. This method's transition states missed our check against measurements: r²SCAN+rVV10 put 18 of 19, mostly of small molecules on silicon and metals, lower against the gas than experiments do, and was off by 0.38 eV on average (76% of their mean size, or 3.7 decades in a rate at 250 °C), and rev-vdW-DF2 by 0.30 eV (59%). A second check judged r²SCAN+rVV10's mean errors by pass marks that we fixed beforehand. Its measurements are mostly of small molecules, and its desorptions mostly of weakly bound ones, near 200 K. The 55 free-energy barriers to desorption from metals were 22% off, mostly too high, which passes, but is no better than guessing one value for all (rev-vdW-DF2 was 30% off, mostly too low, and misses). Without Au and Ag r²SCAN+rVV10's error is 32%, which would miss. The 31 on bare oxides and graphite were 18% off, which passes (rev-vdW-DF2 was 29% off, and misses). The 20 prefactors of desorption were 1.5 decades off, mostly too high, which only just passes, but is no better than guessing one value for all. The 16 free-energy barriers to a first reaction on metals were 26% off, mostly too low, which misses (rev-vdW-DF2 was 26% off, mostly too low, and misses). The 14 free-energy barriers to a layer's decomposition on metals were 51% off, mostly too high, which misses, and is no better than guessing one value for all (rev-vdW-DF2 was 50% off, and misses). The worst was four times too high, in a perfect layer that left its fragments no free site, and 3 more layers gave no value. The 10 chances that a precursor reacts at a collision were 4.2 decades off, too high in 8, which misses, and is no better than guessing one value for all (rev-vdW-DF2 was 4.0 decades off, too high in 8, and misses). About half of those references are our estimates from the dose that saturates a face, whereas the calculation is for its best site. The 12 chances that H₂ or CH₄ reacts at a collision with a metal were 1.6 decades off, too high in 12, which passes (rev-vdW-DF2 was 1.0 decades off, too high in 10, and passes). The 43 full layers' densities were 27% off, which misses. On metals the outcome was right for 42 of 43 molecules that react on heating, and 18 of 27 that leave whole, which misses. Another 5 of its slowest cases hadn't ended. No rate was checked for a precursor of Mo, Ru or Hf, on a native oxide, or for any precursor on a layer. The SiOCH slab may not be in its lowest form. ", "definitions": "Energies are electronic ones, in eV, with no zero-point term. A binding energy, a top and a reaction energy count from the surface and the molecule apart, and are negative where they lie lower. A reaction's top is its highest saddle, or what stands in for one, and its products may lie higher still. Its barrier is that top above the whole molecule's bound state, as it's given. No barrier was searched between that state and the gas or a path's start, so the desorption barrier is taken as the binding's size. A reaction's values are those of the site where its path was followed, and its product may lie lower at another. A table of the fastest reaction's rates takes each method's own fastest at each temperature. But on a layer each reaction's way in from the gas was followed too, and gives the top where it's the harder step. A layer's loss counts from the intact layer, with any co-reactant apart. It's that of one of the better-held molecules, so a weaker one may go sooner, and the last ones later. A method that has no value for it is given r²SCAN+rVV10's in the fates. Those and the uptakes are a freshly dosed layer's, before any co-reactant. A star marks what is bound to the surface, and ·H a molecule or ligand that has taken up a hydrogen.", "rates": {"about": "Rates are by transition-state theory, from each named method's energies on r²SCAN+rVV10's structures, with a value for each temperature. The spread is the range of the methods' logarithms. rev-vdW-DF2 and optB88-vdW are close kin, so their agreement shows little. Gases are ideal, with their translation, rigid rotation, symmetry number and spin. Calculated vibrations are r²SCAN+rVV10's harmonic ones, of the whole molecule and of the surface's light atoms that it engages. A small imaginary one counts as real, and any under 50 cm⁻¹ is raised to that. Estimated vibrations come from a rule of ours, which turns a gas's rigid motions into soft vibrations and is fitted to calculated ones, so their prefactors are only typical ones. On 919 calculated states, most of them outside that fit, it misses the free energy's thermal part by 12% on average (about 13-fold in a rate at 280 °C), and by far more with bulky ligands, so it's shifted to match a like calculated state where there is one. For a bulky precursor that is bonded or reacting on an insulator's layer, that shift instead comes from fits of ours to how tightly its structure is held, made on about 4,000 calculated states. With each face left out in turn, they miss those states' thermal part by 5% on average (about threefold in a rate at 250 °C). They're less sure in the most crowded states, and at a top that is no saddle. On a conductor's layer the same fits are used, and are less sure, since they were made on insulators. They're corrected there by half of their mean miss on the clean face, for that precursor or else for others. Every site is taken to cover 0.2 nm², to match the calculated one, to ignore its neighbours and to trap each molecule that strikes it while it's empty. Desorption follows from that by detailed balance. “At once” marks a constant over kT/h, about 10¹³ s⁻¹, where this theory fails and no spread is given. A reaction's rate is how fast an unreacted site is converted for good, if that were its only reaction. A product can fall back until its by-product leaves, or until a further step uses it up, which is assumed to take a second. Only the time that a site spends unreacted is counted, so a rate can exceed that step's. A layer's group that leaves as a molecule counts as lost only once it's in the gas. An H atom that splits off an arriving molecule on a metal is assumed not to return. The rate includes the wait for a molecule, so it can't exceed the collisions, and methods that all reach that limit may still differ on the barrier. Tunnelling, other conformers and a weakly bound molecule's free gliding are left out, so the spread isn't the whole error. These are single steps on an ideal face, and not rates of growth.", "celsius": [150, 250, 350], "pressures_Pa": {"precursor": 10, "inhibitor": 100, "co-reactant": 100}}, "surfaces": {"W(110)": {"is": "bare W(110)", "work_function_eV": {"r²SCAN+rVV10": 4.99}}, "SiOCH": {"is": "methylated amorphous SiO₂ (a model of SiOCH), with 2.8 Si–CH₃ and 1.4 OH per nm²", "note": "This is one patch of 1.5 nm² of one glass, whose sites differ from each other and from other patches'. It has strained small rings, and hollows about 5 Å deep. Its methyls are all on top, where a real low-k film also has them inside, and often pores.", "slab's_band_edges_from_the_vacuum_eV": {"r²SCAN+rVV10": {"highest_filled": -7.73, "lowest_empty": -1.43}, "HSE06-D3(BJ)": {"highest_filled": -8.57, "lowest_empty": -1.24}}}}, "precursor_on_the_clean_surfaces": {"W(110)": {"doubts": ["Some of these results are doubtful; see the notes after them."], "whole_molecule": {"held_by": "3 bonds between its N and the face's W, 3 bonds between its Ta and the face's W and 1 bond between its C and the face's W", "shortest_distances_Å": {"its N to the face's W": 2.2, "its Ta to the face's W": 2.96, "its C to the face's W": 2.66}, "its_most_stretched_bond": "Ta–N, by 24%", "bader_charge_of_the_bound_molecule_e": -0.85, "binding_energy_eV": {"r²SCAN+rVV10": -2.64, "rev-vdW-DF2": -2.05, "optB88-vdW": -1.92, "spread": "0.72 eV (27%)"}, "vibrations": "calculated", "desorption": {"log10_prefactor_per_second_at_250_C": 22.4, "log10_rate_constant_per_second": {"r²SCAN+rVV10": [-9.5, -3.4, 0.8], "rev-vdW-DF2": [-2.5, 2.3, 5.5], "optB88-vdW": [-0.9, 3.6, 6.6], "spread": [8.6, 7.0, 5.8]}}}, "fastest_reaction_by_r²SCAN+rVV10_at_250_C": {"equation": "Ta(NMe₂)₅ → Ta(NMe₂)₄* + NMe₂*", "doubts": ["Some of these results are doubtful; see the notes after them."], "sort": "scission of its Ta–NMe₂ bond", "lengths_at_its_top_Å": {"Ta–N, parting": 2.6}, "bader_charge_of_the_gas's_atoms_at_its_end_e": -0.93, "reaction_energy_eV": {"r²SCAN+rVV10": -4.32, "rev-vdW-DF2": -3.7, "optB88-vdW": -3.63, "spread": "0.69 eV (16%)"}, "vibrations": "calculated", "log10_prefactor_per_second_at_250_C": 12.4, "notes_on_the_results": {"doubts": ["Its reaction energy is that of a lower form of the product, to which no way was calculated."]}}, "other_reactions": [{"equation": "Ta(NMe₂)₅ → C₁₀H₂₉N₅Ta* + H*, by C–H scission", "doubts": ["Some of these results are doubtful; see the notes after them."], "r²SCAN+rVV10": {"reaction_energy_eV": -4.2}, "notes_on_the_results": {"doubts": ["No path was found.", "Its reaction energy is that of a lower form of the product, to which no way was calculated."]}}], "notes_on_the_results": {"doubts": ["The bound molecule has a bond far longer than in the gas (Ta–N, by 24%), so it's only loosely called whole."]}}, "SiOCH": {"cell": "1.45 nm², 109 atoms before the gas, 1×1 k-points and 540 eV", "whole_molecule": {"held_by": "1 hydrogen bond between its N and the face's H", "shortest_distances_Å": {"its N to the face's H": 1.73}, "bader_charge_of_the_bound_molecule_e": 0.07, "binding_energy_eV": {"r²SCAN+rVV10": -0.96, "rev-vdW-DF2": -0.87, "optB88-vdW": -1.21, "HSE06-D3(BJ)": -1.04}, "vibrations": "calculated", "desorption": {"log10_prefactor_per_second_at_250_C": 19.6, "log10_rate_constant_per_second": {"r²SCAN+rVV10": [9.5, 11.4, 12.8], "rev-vdW-DF2": [10.6, 12.3, "at once"], "optB88-vdW": [6.5, 9.0, 10.7], "HSE06-D3(BJ)": [8.6, 10.7, 12.1], "ωB97M-V": [9.2, 11.2, 12.5], "spread": [4.1, 3.3, null]}}}, "fastest_reaction_by_r²SCAN+rVV10_at_250_C": {"equation": "O–H* + Ta(NMe₂)₅ → O–Ta(NMe₂)₄* + HNMe₂", "sort": "exchange of its NMe₂ with the face's O–H", "lengths_at_its_top_Å": {"O–H, parting": 1.16, "H–N, forming": 1.33, "Ta–O, forming": 3.36}, "reaction_energy_with_the_by_product_in_the_gas_eV": {"r²SCAN+rVV10": -1.38, "rev-vdW-DF2": -1.3, "optB88-vdW": -1.61, "HSE06-D3(BJ)": -1.58, "ωB97M-V": -1.5, "spread": "0.31 eV (22%)"}, "desorption_barrier_of_the_by_product_eV": {"r²SCAN+rVV10": 0.32, "rev-vdW-DF2": 0.19, "optB88-vdW": 0.34, "HSE06-D3(BJ)": 0.18, "ωB97M-V": 0.4, "spread": "0.22 eV (69%)"}, "vibrations": "calculated"}}}, "inhibitor_on_the_clean_surfaces": {"W(110)": {"doubts": ["Some of these results are doubtful; see the notes after them."], "whole_molecule": {"held_by": "1 bond between its C and the face's W and 3 bonds between its O and the face's W", "shortest_distances_Å": {"its C to the face's W": 2.2, "its O to the face's W": 2.11}, "its_most_stretched_bond": "C–O, by 21%", "bader_charge_of_the_bound_molecule_e": -1.06, "binding_energy_eV": {"r²SCAN+rVV10": -2.12, "rev-vdW-DF2": -1.82, "optB88-vdW": -1.83, "spread": "0.30 eV (14%)"}, "vibrations": "calculated", "desorption": {"log10_prefactor_per_second_at_250_C": 18.9, "log10_rate_constant_per_second": {"r²SCAN+rVV10": [-5.9, -1.2, 2.0], "rev-vdW-DF2": [-2.4, 1.7, 4.5], "optB88-vdW": [-2.5, 1.6, 4.4], "spread": [3.5, 2.9, 2.5]}}}, "fastest_reaction_by_r²SCAN+rVV10_at_250_C": {"equation": "AcOH → OAc* + H*, by O–H scission", "sort": "scission of its O–H bond", "lengths_at_its_top_Å": {"O–H, parting": 1.28}, "bader_charge_of_the_gas's_atoms_at_its_end_e": -1.18, "vibrations": "calculated and estimated", "log10_prefactor_per_second_at_250_C": 15.1}, "other_reactions": [{"equation": "AcOH → C₂H₃O₂* + H*, by C–H scission", "doubts": ["Some of these results are doubtful; see the notes after them."], "notes_on_the_results": {"doubts": ["Its reaction energy is that of a lower form of the product, to which no way was calculated."]}}], "notes_on_the_results": {"doubts": ["The bound molecule has a bond far longer than in the gas (C–O, by 21%), so it's only loosely called whole."]}}, "SiOCH": {"cell": "1.45 nm², 109 atoms before the gas, 1×1 k-points and 540 eV", "doubts": ["Some of these results are doubtful; see the notes after them."], "whole_molecule": {"held_by": "1 hydrogen bond between its O and the face's H and 1 hydrogen bond between its H and the face's O", "shortest_distances_Å": {"its O to the face's H": 1.76, "its H to the face's O": 1.98}, "bader_charge_of_the_bound_molecule_e": 0.01, "binding_energy_eV": {"r²SCAN+rVV10": -0.85, "rev-vdW-DF2": -0.79, "optB88-vdW": -0.95, "HSE06-D3(BJ)": -0.86, "ωB97M-V": -0.85, "spread": "0.16 eV (19%)"}, "vibrations": "calculated", "desorption": {"log10_prefactor_per_second_at_250_C": 17.1, "log10_rate_constant_per_second": {"r²SCAN+rVV10": [8.2, 9.9, 11.1], "rev-vdW-DF2": [8.9, 10.5, 11.5], "optB88-vdW": [7.0, 8.9, 10.2], "HSE06-D3(BJ)": [8.1, 9.9, 11.0], "ωB97M-V": [8.2, 9.9, 11.1], "spread": [1.9, 1.6, 1.3]}}}, "fastest_reaction_by_r²SCAN+rVV10_at_250_C": {"equation": "OH* + AcOH → OAc* + H₂O", "sort": "condensation of its O–H with the face's O–H group", "lengths_at_its_top_Å": {"O–H, parting": 1.18, "Si–O, parting": 1.8, "H–O, forming": 1.21, "Si–O, forming": 1.83}, "reaction_energy_with_the_by_product_in_the_gas_eV": {"r²SCAN+rVV10": 0.08, "rev-vdW-DF2": 0.09, "optB88-vdW": 0.02, "HSE06-D3(BJ)": 0.06, "ωB97M-V": 0.04, "spread": "0.07 eV"}, "desorption_barrier_of_the_by_product_eV": {"r²SCAN+rVV10": 0.4, "rev-vdW-DF2": 0.36, "optB88-vdW": 0.4, "HSE06-D3(BJ)": 0.39, "ωB97M-V": 0.37, "spread": "0.04 eV (10%)"}, "vibrations": "calculated", "log10_prefactor_per_second_at_250_C": 11.6}, "other_reactions": [{"equation": "AcOH → OAc* + H*, by O–H scission, opening one of the face's Si–O bonds", "notes_on_the_results": {"doubts": ["At 250 °C its product mostly falls back."]}}], "notes_on_the_results": {"doubts": ["The search for poses also met a reacted state (AcOH → C₂H₄O₂(CH₃)*, with what it took from the face in brackets) at about -1.0 eV in r²SCAN+rVV10, below the bound molecule and every product on the surface that is given. No path to it is given, so the molecule may be held more firmly than these values and rates suggest."]}}}, "inhibitor_layers": {"W(110)": {"molecules_in_the_cell": 11, "molecules_per_nm2": 7.4, "height_Å": 4.7, "bonds_to_the_face": {"O–W": {"for_each_molecule": 1.9, "mean_Å": 2.08}}, "share_of_the_face_hidden_from_above": 0.98, "widest_opening_from_above_Å": 0.5, "widest_opening_with_one_missing_Å": 0.9, "energy_of_adding_the_first_eV": {"r²SCAN+rVV10": -2.27, "rev-vdW-DF2": -2.1, "optB88-vdW": -2.2, "spread": "0.17 eV (7%)"}, "loss_by_heat": {"equation": "C₂H₃O₂* → C₂H₃O* + O*", "doubts": ["An acid's layer on a metal may also decompose by C–H scission, which wasn't searched, and so may go far sooner than this.", "Some of these results are doubtful; see the notes after them."], "reaction_energy_eV": {"r²SCAN+rVV10": 2.0, "rev-vdW-DF2": 1.94, "optB88-vdW": 1.96, "spread": "0.06 eV (3%)"}, "vibrations": "calculated and estimated", "log10_rate_of_crossing_its_top_per_molecule_per_second": {"r²SCAN+rVV10": [-12.4, -7.5, -4.1], "rev-vdW-DF2": [-11.5, -6.8, -3.5], "optB88-vdW": [-12.0, -7.2, -3.9], "spread": [0.9, 0.7, 0.6]}, "notes_on_the_results": {"doubts": ["By r²SCAN+rVV10 at 250 °C its product mostly falls back, so its rate of crossing is an upper limit on its decomposing by this path.", "In C₂H₃O₂* → C₂H₃O* + O* nothing was followed to the gas. Its products lie where the path ended, which may be far above their lowest places. So the molecule may decompose nearly as fast as it crosses that top.", "The layer is crowded, in that its weakest molecule gains 1.5 eV less than a lone one in r²SCAN+rVV10. Any one molecule's loss can relieve that, so a fast loss may only thin the layer."]}}, "loss_by_NH₃": {"equation": "C₂H₃O₂* + NH₃ → AcOH + NH₂*", "doubts": ["Some of these results are doubtful; see the notes after them."], "reaction_energy_with_the_by_product_in_the_gas_eV": {"r²SCAN+rVV10": 1.93, "rev-vdW-DF2": 1.71, "optB88-vdW": 1.82, "spread": "0.22 eV (11%)"}, "the_same_with_the_product_settled_to_a_lower_form_which_the_rates_do_not_use_eV": {"r²SCAN+rVV10": 1.15, "rev-vdW-DF2": 0.95, "optB88-vdW": 1.11, "spread": "0.20 eV (17%)"}, "vibrations": "calculated", "log10_rate_per_molecule_per_second": {"r²SCAN+rVV10": [-15.1, -11.8, -9.6], "rev-vdW-DF2": [-16.7, -13.1, -10.7], "optB88-vdW": [-16.4, -12.9, -10.5], "spread": [1.6, 1.3, 1.1]}, "notes_on_the_results": {"doubts": ["The layer is crowded, in that its weakest molecule gains 1.5 eV less than a lone one in r²SCAN+rVV10. Any one molecule's loss can relieve that, so a fast loss may only thin the layer."]}}}, "SiOCH": {"form": "a layer of C₂H₃O₂ from AcOH, held by O–Si bonds, in place of some of the face's OH (AcOH + OH* → C₂H₃O₂* + H₂O)", "doubts": ["Some of these results are doubtful; see the notes after them."], "molecules_in_the_cell": 1, "molecules_per_nm2": 0.7, "height_Å": 2.2, "bonds_to_the_face": {"O–Si": {"for_each_molecule": 1.0, "mean_Å": 1.66}}, "share_of_the_face_hidden_from_above": 0.12, "widest_opening_from_above_Å": 12.2, "face's_protons_left_in_the_cell": {"O–H": 1}, "energy_of_adding_the_first_eV": {"r²SCAN+rVV10": 0.01, "rev-vdW-DF2": 0.06, "optB88-vdW": -0.03, "HSE06-D3(BJ)": 0.01, "ωB97M-V": -0.04, "spread": "0.10 eV"}, "loss_by_NH₃": {"equation": "C₂H₃O₂* + NH₃ → AcOH + NH₂*", "reaction_energy_with_the_by_product_in_the_gas_eV": {"r²SCAN+rVV10": 0.44, "rev-vdW-DF2": 0.35, "optB88-vdW": 0.44, "HSE06-D3(BJ)": 0.38, "ωB97M-V": 0.45, "spread": "0.10 eV (23%)"}, "vibrations": "calculated", "log10_rate_per_molecule_per_second": {"r²SCAN+rVV10": [-2.3, -1.7, -1.2], "rev-vdW-DF2": [-2.1, -1.5, -1.0], "optB88-vdW": [-2.0, -1.4, -0.9], "HSE06-D3(BJ)": [-2.7, -1.9, -1.4], "ωB97M-V": [-4.1, -3.1, -2.4], "spread": [2.1, 1.7, 1.5]}}, "notes_on_the_results": {"doubts": ["The layer that we call full hides 12% of the face, not counting the face's own groups, and has an opening 12.2 Å wide. Molecules in another form might fill that."]}}}, "precursor_on_a_full_layer": {"W(110)": {"not_searched": ["The clean face's reaction Ta(NMe₂)₅ → C₁₀H₂₉N₅Ta* + H*, by C–H scission wasn't searched here."], "whole_molecule": {"held_by": "no bond or hydrogen bond, going by distances", "shortest_distances_Å": {"its H to an inhibitor's H": 2.14}, "height_of_its_Ta_above_the_undisturbed_layer's_highest_heavy_atom_Å": 4.7, "bader_charge_of_the_bound_molecule_e": 0.01, "binding_energy_eV": {"r²SCAN+rVV10": -0.65, "rev-vdW-DF2": -0.54, "optB88-vdW": -0.84, "spread": "0.30 eV (46%)"}, "vibrations": "estimated", "desorption": {"log10_rate_constant_per_second": {"r²SCAN+rVV10": ["at once", "at once", "at once"], "rev-vdW-DF2": ["at once", "at once", "at once"], "optB88-vdW": [11.0, 12.7, "at once"]}}}}, "SiOCH": {"cell": "1.45 nm², with 114 atoms in the slab and its layer, 1×1 k-points and a cutoff of 540 eV", "whole_molecule": {"held_by": "no bond or hydrogen bond, going by distances", "shortest_distances_Å": {"its H to the face's H": 2.17}, "height_of_its_Ta_above_the_undisturbed_layer's_highest_heavy_atom_Å": 1.5, "bader_charge_of_the_bound_molecule_e": 0.01, "binding_energy_eV": {"r²SCAN+rVV10": -0.64, "rev-vdW-DF2": -0.57, "optB88-vdW": -0.93, "HSE06-D3(BJ)": -0.77, "ωB97M-V": -0.75, "spread": "0.36 eV (56%)"}, "vibrations": "estimated", "desorption": {"log10_rate_constant_per_second": {"r²SCAN+rVV10": ["at once", "at once", "at once"], "rev-vdW-DF2": ["at once", "at once", "at once"], "optB88-vdW": [9.8, 11.7, 13.0], "HSE06-D3(BJ)": [11.8, "at once", "at once"], "ωB97M-V": [12.1, "at once", "at once"]}}}, "fastest_reaction_by_r²SCAN+rVV10_at_250_C": {"equation": "O–H* + Ta(NMe₂)₅ → O–Ta(NMe₂)₄* + HNMe₂", "sort": "exchange of its NMe₂ with the face's O–H", "lengths_at_its_top_Å": {"O–H, parting": 1.17, "H–N, forming": 1.35, "Ta–O, forming": 3.37}, "reaction_energy_with_the_by_product_in_the_gas_eV": {"r²SCAN+rVV10": -0.75, "rev-vdW-DF2": -0.68, "optB88-vdW": -1.01, "HSE06-D3(BJ)": -0.94, "ωB97M-V": -0.92, "spread": "0.33 eV (44%)"}, "desorption_barrier_of_the_by_product_eV": {"r²SCAN+rVV10": 0.31, "rev-vdW-DF2": 0.16, "optB88-vdW": 0.28, "HSE06-D3(BJ)": 0.14, "ωB97M-V": 0.36, "spread": "0.22 eV (71%)"}, "vibrations": "calculated and estimated", "log10_prefactor_per_second_at_250_C": 13.9}, "other_reactions": [{"equation": "[C₂H₃O₂]* + Ta(NMe₂)₅ → NMe₂* + [C₂H₃O₂]Ta(NMe₂)₄, where the inhibitor's group is in square brackets", "r²SCAN+rVV10": {"reaction_energy_with_the_by_product_in_the_gas_eV": -0.79}}]}}, "precursor_on_a_layer_with_one_molecule_missing": {"W(110)": {"not_searched": ["The clean face's reaction Ta(NMe₂)₅ → C₁₀H₂₉N₅Ta* + H*, by C–H scission wasn't searched here."], "whole_molecule": {"held_by": "no bond or hydrogen bond, going by distances", "shortest_distances_Å": {"its H to an inhibitor's H": 2.3}, "height_of_its_Ta_above_the_undisturbed_layer's_highest_heavy_atom_Å": 4.5, "bader_charge_of_the_bound_molecule_e": 0.01, "binding_energy_eV": {"r²SCAN+rVV10": -0.61, "rev-vdW-DF2": -0.51, "optB88-vdW": -0.8, "spread": "0.29 eV (48%)"}, "vibrations": "estimated", "desorption": {"log10_rate_constant_per_second": {"r²SCAN+rVV10": ["at once", "at once", "at once"], "rev-vdW-DF2": ["at once", "at once", "at once"], "optB88-vdW": [11.4, 13.0, "at once"]}}}}, "SiOCH": "The cell holds one molecule, so this is the clean surface."}, "comparison": {"about": "These are calculated steps on ideal slabs, and no forecast of whether or where a film grows, even where the methods agree. A rule that we built on such steps called 22 of 50 published cases of selective deposition rightly (44%), where always saying “no selectivity” gets 25. What follows comes from the same states as the rates above. The precursor's uptake is how often an empty site gains it for at least a second. Where the bound molecule stays that long, every collision is assumed to count, less any that a calculated saddle before that state turns back. Otherwise it's the collisions times the chance of its likeliest reaction that leaves its central atom there. It has a range where a product can fall back or carry that atom off, or where the whole molecule, if it ignored its neighbours, would fill most sites but leaves within a second, as the further step that uses that state up takes a second or no time. Where r²SCAN+rVV10 has a by-product leave within that second, its calculated exit is the further step, and gives no range. By our own criterion the inhibitor stays where a lone molecule takes the layer's form within 100 s at 100 Pa, and then can't return to the gas within a second. A form that loses an H to a metal, or an acidic one to a bare metallic nitride's N or a metal's adsorbed O (whose hop to the metal is assumed), stays instead unless it's over 0.2 eV uphill in free energy, with that H adsorbed or gone as H₂ at 0.1 Pa, and always where we lack the H's energy. The layer is then taken to be complete, unless heat removes one of its molecules, or takes one over the top of a scission on a metal (other than a β hydrogen's), within a second, which may only thin it, and the precursor then has no rate. Nor has it where a form that wouldn't last crosses such a top, or loses one of two fragments other than H, sooner than it returns to the gas. Otherwise, where no form stays the surface is taken to be clean, though a few molecules may still break there, and where only another form does, whose layer wasn't calculated, the precursor has no rate. A layer is full by our own cut-off on what a further molecule gains, and a missing molecule's site is as it was before the inhibitor came. Further bonds, cross-links and reactions of a molecule's leftover ligands are left out, and only a few sorts of loss were searched. A form that has given off a by-product is assumed not to return, though on a hydroxylated oxide it might, by taking a neighbouring OH's proton.", "the_inhibitor's_fate": {"W(110)": {"note": "These leave out a possible way of decomposing, which wasn't searched.", "r²SCAN+rVV10": ["stays", "stays", "stays"], "rev-vdW-DF2": ["stays", "stays", "stays but may not fill its layer"], "optB88-vdW": ["stays", "stays", "stays"]}, "SiOCH": {"note": "These leave out its decomposition, which has no calculated rate.", "r²SCAN+rVV10": ["stays", "stays", "stays"], "rev-vdW-DF2": ["stays", "stays", "stays"], "optB88-vdW": ["stays", "stays", "stays"], "HSE06-D3(BJ)": ["stays", "stays", "stays"], "ωB97M-V": ["stays", "stays", "stays"]}}, "log10_of_the_precursor's_uptake_on_W(110)_over_that_on_SiOCH": {"without the inhibitor": {"r²SCAN+rVV10": [0.0, 0.0, 0.0], "rev-vdW-DF2": [0.0, 0.0, 0.1], "optB88-vdW": [0.0, 0.0, 0.0], "spread": [0.0, 0.0, 0.1]}}, "at_250_C": {"the inhibitor": "By r²SCAN+rVV10, on W(110) the inhibitor stays, and on SiOCH it stays. On W(110) the layer may decompose far sooner than calculated, by a scission that wasn't searched. On SiOCH NH₃ removes a molecule of the layer in very roughly 10^2 s (C₂H₃O₂* + NH₃ → AcOH + NH₂*, +0.4 eV). What that leaves can differ from the calculated gap. On SiOCH the layer that we call full hides only 12% of the face, not counting any groups of the face's own. On SiOCH no rate is given for the layer's loss by heat.", "without the inhibitor": "By r²SCAN+rVV10, on W(110) the precursor binds by 2.6 eV and stays, and is assumed to be taken up at every collision, which is an upper limit, as any barrier on its way in is left out. On W(110) its bound state already has a bond far longer than in the gas, and so is partly reacted. On SiOCH the precursor is taken up by reacting (O–H* + Ta(NMe₂)₅ → O–Ta(NMe₂)₄* + HNMe₂), at about 10^4 s⁻¹. Its calculated uptake is within tenfold on the two by all 3 methods. It's over 1 s⁻¹ on both by all 3 methods."}}, "run_times": {"about": "Measured hours of all the calculations that this pair draws on, most of which other records share. A card is a GPU.", "programs": ["dft", "dft", "PET-MAD-S 1.6.0", "simple-dftd3 1.7"], "r²SCAN+rVV10": {"core_hours": 1847.0}, "rev-vdW-DF2": {"core_hours": 186.51}, "optB88-vdW": {"core_hours": 186.2}, "HSE06-D3(BJ)": {"core_hours": 33.77, "card_hours": 0.1}, "ωB97M-V": {"core_hours": 115.73, "card_hours": 0.18}, "searches, and other runs": {"core_hours": 684.28, "card_hours": 0.2}}}